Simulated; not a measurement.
{"formula": "LiGdF4", "space_group": "I4_1/a", "property": "the electronic permittivity and Born charges in a chosen functional, on the same structure", "method": {"name": "the electrons' response, starting from the crystal as relaxed in r²SCAN", "program": "our DFT code", "settings": {"functional": "pbesol"}, "run_in": "PBEsol", "as_run": ["Our DFT code calculated the response to a field by perturbation theory in PBEsol, on the structure from r²SCAN, in its magnetic order."], "by_quantity": ["birefringence: PBEsol, on the structure from r²SCAN, of the electrons alone, at long wavelengths; in size", "electronic permittivity: PBEsol, on the structure from r²SCAN", "refractive index: PBEsol, on the structure from r²SCAN, of the electrons alone, at long wavelengths"], "in_general": "Perturbation theory in the chosen functional, with no U, gives the electrons' response to a uniform field, with local fields and exchange and correlation. The structure and magnetic order stay the ground state's, so a difference between functionals is the electrons' alone. Against about 20 crystals' measurements, the mean permittivity in PBEsol was typically 10% high, in r²SCAN 4% high and in HSE06 2% off, more at narrow gaps. Our DFT code, or in a repeat VASP, gives the permittivity and the Born charges, and our own scripts impose the crystal's symmetry and the charges' sum rule, and take square roots for the indices."}, "structure": {"origin_choice": 2, "cell": {"a": 5.208, "c": 10.959}, "sites": [["Li", "4a", 0, 0.25, 0.125], ["Gd", "4b", 0, 0.25, 0.625], ["F", "16f", 0.1603, 0.0284, 0.7946]], "relaxed_in": "r²SCAN", "starting_structure": "a calculated one, made by putting other elements into a structure from the Materials Project or the Crystallography Open Database and relaxing it with the learned potential PET-OMat"}, "values": {"electronic_permittivity_in_PBEsol": 2.47, "refractive_index_in_PBEsol": 1.572, "birefringence_in_PBEsol": 0.049}, "notes_on_the_results": {"notes": ["Our DFT code calculated the response to a field by perturbation theory in PBEsol, on the structure from r²SCAN, in its magnetic order.", "Electronic permittivity ε∞, with the ions held: 2.42 in the plane of a and b and 2.58 along c, with a mean of 2.47. Well below the gap and above the vibrations, the mean gives a refractive index of 1.572, and the birefringence is 0.049, with the higher index for a field along c.", "Born charges in e, as means over directions: Li +1.12, Gd +3.70 (principal values +3.49, +3.49 and +4.11), F −1.21 (principal values −1.70, −1.19 and −0.72)."]}, "run_times": {"this_calculation": ["Our DFT code, PBEsol single point (12 atoms, 75 k-points, spin-polarised): 6 s on 4 vCPUs (AMD EPYC).", "Our DFT code, PBEsol DFPT permittivity and Born charges with their ground state (12 atoms, 75 k-points, spin-polarised): 53 s on 16 vCPUs (Intel Xeon).", "Together these used 15 vCPU-minutes."]}}